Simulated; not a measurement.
{"formula": "BaMg2Ir", "space_group": "Cmcm", "property": "electric field gradients and quadrupole couplings", "method": {"name": "r²SCAN", "program": "dft", "known_error": "These runs use's own PAW data, which differ from the ground state's."}, "notes": ["The gradients are for atoms at rest. Vzz is the tensor's principal value of largest size. A coupling is the size of eQVzz/h, for the isotope's tabulated quadrupole moment Q (Stone, IAEA, INDC(NDS)-0833, 2021).", "Spin–orbit coupling is left out, which can move the gradients at and beside Ir. In our tests it moved some heavy elements' by next to nothing, and Bi's in Bi₂Se₃ by over half."], "caution": "Some of these results are doubtful; see the notes after them.", "structure": {"cell": {"a": 4.414, "b": 11.643, "c": 8.114}, "sites": [["Ba", "4c", 0, 0.0471, 0.25], ["Mg", "8f", 0, 0.3186, 0.0656], ["Ir", "4c", 0, 0.7715, 0.25]], "relaxed_in": "r²SCAN", "starting_structure": "a calculated one, made by putting other elements into a structure from the Materials Project or the Crystallography Open Database and relaxing it with the learned potential PET-OMat"}, "values": {"sites": {"Ba": {"Vzz_1e21_V_per_m2": 9.81, "asymmetry": 0.82, "isotope": "137Ba", "quadrupole_coupling_size_MHz": 56.0, "highest_NQR_line_MHz": 30.9}, "Mg": {"Vzz_1e21_V_per_m2": 2.09, "asymmetry": 0.27, "isotope": "25Mg", "quadrupole_coupling_size_MHz": 10.0, "highest_NQR_line_MHz": 2.97}, "Ir": {"Vzz_1e21_V_per_m2": 13.9, "asymmetry": 0.46, "Vzz_axis": "along b", "isotope": "191Ir", "quadrupole_coupling_size_MHz": 274, "highest_NQR_line_MHz": 142}}}, "ground_state": {"method": "r²SCAN", "program": "dft", "energy_above_hull_meV_per_atom": 18, "magnetic_order": "none"}, "notes_on_the_results": {"notes": ["By Löwdin's projections in the DFT code, Ir's d orbitals hold 8.68 electrons, and dxy + dx²−y² − (dxz + dyz)/2 − dz² is +0.04, with z along the axis of Vzz. These counts move charge from anions to cations, so they compare only between sites with like neighbours, and to about 0.03 electron. A positive imbalance makes Vzz more positive, but uneven p orbitals, which aren't counted, often outweigh it.", "The gradient at Ir is less sure than the known error says.", "At Ba and Mg, a coarser mesh of k-points may change the gradient by up to a quarter, or by 0.04 × 10²¹ V/m² where it is small.", "Where the asymmetry is near 1, Vzz's sign and axis say little."]}, "run_times": {"this_property": ["r²SCAN single point with electric field gradients (8 atoms, 1,920 k-points): 75 s on 4 vCPUs (Intel Xeon).", "r²SCAN single point with electric field gradients on a coarser k-mesh as a check (8 atoms, 864 k-points): 58 s on 4 vCPUs (Intel Xeon).", "r²SCAN single point (8 atoms, 480 k-points): 31 s on 4 vCPUs (AMD EPYC).", "Together these used 11 vCPU-minutes."]}}